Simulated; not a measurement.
{"material": "ZrIr₃ on InP(001)", "family": "metallic compounds on III–V and II–VI semiconductors", "design": {"semiconductor": "InP", "face": "(001)", "contact": "ZrIr3"}, "name": "ZrIr₃ on InP(001)", "semiconductor": "InP", "semiconductor_face": "(001)", "contact": "ZrIr3", "contact_structure": "relaxed from COD 1523584", "contact_space_group": "Pm-3m", "spin": "none, so any magnetic order is left out", "terminating_element": null, "segregated_element": null, "method": "Periodic cells of alternating semiconductor and contact, each with two interfaces and its own orientation of the contact, which takes the strain. The learned potential PET-MAD chose each cell's endings and arrangement. Our DFT code then relaxed all but the semiconductor's middle in r²SCAN (PAW, 480 eV). A barrier joins r²SCAN's Fermi level to the bulk's HSE06 band edges through the electrostatic potential in that middle, with spin–orbit coupling in the valence edge. It and the interface energy are means of the cell's two interfaces. The interface energy is against the bulk semiconductor and the strained contact, whose strain energy is the learned potential's, at the chemical potentials given, which are in the middle of any range that is left free, and against the pure element for any added atoms. That with no reservoir has each cell at the potentials that favour it least, of those that the two crystals allow. A relaxation has settled once its forces are under 0.12 eV/Å and the next step promises under 0.03 eV, or once they are under 0.35 eV/Å and two steps have gained under 0.03 eV.", "check_against_measurements": {"summary": "This method failed its comparison with measurements on such contacts. Against 47 published barriers of cleanly laid contacts on III–V crystals, nearly all pure metals and two on an antimony-covered face, it was 0.30 eV off (root mean square), and 0.19 eV too low on average. The difference between two contacts on one crystal was 0.22 eV off, which is worse than the 0.17 eV of predicting none, though the difference between two semiconductors under one metal did beat that. These compounds, the ordered alloys and interface energies are unchecked. So these values are this method's, and aren't known to be a real contact's.", "properties": {}}, "notes": ["every interface is clean and at 0 K; the search lets the outer 3 to 4 Å of each crystal mix, which for a reactive metal can take up most or all of the contact, as that may be only 11 Å thick", "the search is short and can miss the lowest arrangement, and the barriers have no image lowering or band bending", "the k-mesh is shifted to leave out the zone's centre, so states at a band's very edge aren't sampled; a negative barrier means that the Fermi level lies in the band, and its size is rough", "VASP supplied the band edges' small steps from the k-mesh to the true extrema, and the spin–orbit shift"], "caution": "Some of these results are doubtful; see the notes after them.", "electron_barrier_eV": 0.3, "hole_barrier_eV": 1.03, "hse06_band_gap_eV": 1.34, "interface_energy_J_per_m2": 0.12, "interface_energy_with_no_reservoir_J_per_m2": 0.65, "values_are": "means over the cells", "cells_without_a_result": 0, "barrier_standard_error_eV": 0.07, "barrier_standard_error_is": "from the 0.14 eV by which such a contact's cells usually scatter", "chemical_potentials_against_the_elements_eV": {"In": -0.38, "P": -0.38, "Zr": -1.61, "Ir": -0.54}, "cells": [{"contact_face": "(110)", "contact_strains_percent": [5.5, -0.5], "area_angstrom2": 69.7, "formula": "In32Ir41P38Zr15", "electron_barrier_eV": 0.44, "hole_barrier_eV": 0.9, "interface_energy_J_per_m2": 0.07, "k_mesh": [4, 2, 1], "largest_force_eV_per_angstrom": 0.083, "relaxation_settled": true, "thickest_mixed_layer_angstrom": 1.4, "contact_atoms": 56, "contact_atoms_over_3.6_angstrom_from_the_semiconductors": 30, "structure_from_the_learned_potential": {"lattice_angstrom": [[4.174, 4.174, 0.0], [-8.349, 8.349, 0.0], [-5.033, 1.142, 38.185]], "species": ["Zr", "Zr", "Zr", "Ir", "Ir", "Ir", "Ir", "Ir", "Ir", "Ir", "Ir", "Ir", "Zr", "Ir", "Zr", "Zr", "Ir", "Ir", "P", "P", "P", "P", "P", "Ir", "In", "In", "In", "In", "P", "P", "P", "P", "In", "In", "In", "In", "P", "P", "P", "P", "In", "In", "In", "In", "P", "P", "P", "P", "In", "In", "In", "In", "P", "P", "P", "P", "In", "In", "In", "In", "P", "P", "P", "P", "In", "In", "In", "In", "P", "P", "P", "P", "In", "In", "In", "In", "P", "P", "P", "P", "In", "In", "In", "In", "Ir", "P", "P", "P", "P", "P", "Ir", "Ir", "Zr", "Zr", "Ir", "Zr", "Ir", "Ir", "Ir", "Ir", "Ir", "Ir", "Ir", "Ir", "Ir", "Zr", "Zr", "Zr", "Ir", "Ir", "Ir", "Ir", "Ir", "Ir", "Zr", "Zr", "Zr", "Ir", "Ir", "Ir", "Ir", "Ir", "Ir", "Ir", "Ir", "Ir"], "cartesian_positions_angstrom": [[-3.89, 6.363, -16.36], [-6.684, 9.163, -16.34], [-1.124, 3.575, -16.342], [-4.601, 11.236, -16.265], [-1.817, 8.457, -16.261], [0.984, 5.662, -16.262], [-1.383, 6.089, -14.921], [1.37, 3.286, -14.918], [-3.63, 3.85, -14.916], [-6.386, 6.67, -14.908], [-0.823, 1.081, -14.903], [-4.256, 8.791, -14.88], [-1.913, 8.475, -13.571], [-3.892, 6.329, -13.561], [-4.562, 11.155, -13.524], [0.974, 5.668, -13.508], [-1.139, 3.574, -13.469], [-6.679, 9.191, -13.38], [-5.822, 7.156, -12.659], [1.049, 3.04, -12.628], [-1.802, 5.757, -12.611], [-0.574, 1.306, -12.586], [-3.406, 4.111, -12.585], [2.352, 4.195, -11.228], [-5.547, 9.854, -10.753], [-2.712, 10.425, -10.416], [-1.371, 6.26, -10.112], [1.409, 6.323, -9.951], [-2.108, 8.396, -8.943], [-6.31, 8.266, -8.94], [2.109, 3.92, -8.876], [-2.088, 4.233, -8.764], [4.156, 4.189, -7.403], [0.034, 4.139, -7.364], [-0.06, 8.436, -7.359], [-4.209, 8.315, -7.444], [0.005, 2.065, -5.888], [0.002, 6.282, -5.93], [-4.18, 6.306, -5.88], [-4.17, 10.415, -5.94], [-2.087, 10.436, -4.428], [-6.262, 10.436, -4.428], [2.087, 6.262, -4.428], [-2.087, 6.262, -4.428], [-6.262, 8.349, -2.952], [2.087, 4.174, -2.952], [-2.087, 4.174, -2.952], [-2.087, 8.349, -2.952], [0.0, 8.349, -1.476], [-4.174, 8.349, -1.476], [4.174, 4.174, -1.476], [0.0, 4.174, -1.476], [-4.174, 6.262, 0.0], [-4.174, 10.436, 0.0], [0.0, 2.087, 0.0], [0.0, 6.262, 0.0], [2.087, 6.262, 1.476], [-2.087, 6.262, 1.476], [-2.087, 10.436, 1.476], [2.087, 2.087, 1.476], [-2.087, 4.174, 2.952], [-2.087, 8.349, 2.952], [-6.262, 8.349, 2.952], [2.087, 4.174, 2.952], [4.174, 4.174, 4.428], [0.0, 4.174, 4.428], [0.0, 8.349, 4.428], [-4.174, 8.349, 4.428], [-0.063, 2.074, 5.928], [0.018, 6.272, 5.891], [-4.143, 6.268, 5.937], [-4.168, 10.431, 5.878], [-2.105, 10.415, 7.363], [2.083, 2.071, 7.303], [2.013, 6.267, 7.467], [-2.009, 6.325, 7.407], [-6.226, 8.341, 8.818], [1.993, 4.063, 8.867], [-1.992, 4.245, 8.898], [-2.045, 8.41, 8.945], [0.011, 0.3, 10.137], [-4.066, 4.947, 10.201], [-4.177, 7.883, 10.318], [-0.015, 3.478, 10.433], [-0.873, 1.627, 12.17], [-4.146, 9.441, 12.571], [-6.702, 6.917, 12.603], [-1.436, 6.628, 12.623], [1.637, 4.224, 12.618], [-3.978, 4.07, 12.642], [-4.753, 11.611, 13.472], [-1.973, 8.879, 13.532], [-4.056, 6.781, 13.534], [-6.959, 9.64, 13.55], [0.791, 6.154, 13.566], [-1.219, 3.968, 13.578], [-4.484, 9.152, 14.916], [-6.423, 7.222, 14.922], [1.139, 3.654, 14.939], [-0.924, 1.606, 14.95], [-1.689, 6.4, 14.96], [-3.627, 4.471, 14.963], [-6.847, 9.592, 16.286], [-4.062, 6.818, 16.294], [-1.266, 4.02, 16.307], [-4.744, 11.674, 16.346], [-1.984, 8.897, 16.362], [0.808, 6.12, 16.383], [-6.503, 7.15, 17.718], [-0.931, 1.578, 17.728], [-3.72, 4.373, 17.715], [-4.408, 9.252, 17.701], [1.171, 3.679, 17.72], [-1.617, 6.472, 17.726], [-6.846, 9.593, 19.097], [-1.278, 4.027, 19.106], [-4.062, 6.815, 19.103], [-4.754, 11.676, 19.097], [0.809, 6.113, 19.114], [-1.976, 8.897, 19.108], [-4.408, 9.244, 20.491], [1.157, 3.686, 20.495], [-1.622, 6.461, 20.495], [-6.49, 7.154, 20.499], [-0.926, 1.6, 20.508], [-3.719, 4.373, 20.484]]}, "structure_relaxed_in_r2scan": {"lattice_angstrom": [[4.174, 4.174, 0.0], [-8.349, 8.349, 0.0], [-5.05, 1.141, 38.152]], "species": ["Zr", "Zr", "Zr", "Ir", "Ir", "Ir", "Ir", "Ir", "Ir", "Ir", "Ir", "Ir", "Zr", "Ir", "Zr", "Zr", "Ir", "Ir", "P", "P", "P", "P", "P", "Ir", "In", "In", "In", "In", "P", "P", "P", "P", "In", "In", "In", "In", "P", "P", "P", "P", "In", "In", "In", "In", "P", "P", "P", "P", "In", "In", "In", "In", "P", "P", "P", "P", "In", "In", "In", "In", "P", "P", "P", "P", "In", "In", "In", "In", "P", "P", "P", "P", "In", "In", "In", "In", "P", "P", "P", "P", "In", "In", "In", "In", "Ir", "P", "P", "P", "P", "P", "Ir", "Ir", "Zr", "Zr", "Ir", "Zr", "Ir", "Ir", "Ir", "Ir", "Ir", "Ir", "Ir", "Ir", "Ir", "Zr", "Zr", "Zr", "Ir", "Ir", "Ir", "Ir", "Ir", "Ir", "Zr", "Zr", "Zr", "Ir", "Ir", "Ir", "Ir", "Ir", "Ir", "Ir", "Ir", "Ir"], "cartesian_positions_angstrom": [[-3.888, 6.363, -16.339], [-6.68, 9.163, -16.326], [-1.109, 3.586, -16.333], [-4.584, 11.235, -16.252], [-1.821, 8.461, -16.259], [0.99, 5.672, -16.246], [-1.394, 6.082, -14.904], [1.392, 3.303, -14.905], [-3.613, 3.851, -14.909], [-6.37, 6.684, -14.88], [-0.829, 1.079, -14.88], [-4.248, 8.81, -14.839], [-1.899, 8.486, -13.589], [-3.878, 6.329, -13.545], [-4.537, 11.152, -13.515], [0.96, 5.69, -13.509], [-1.115, 3.576, -13.428], [-6.698, 9.206, -13.389], [-5.799, 7.193, -12.665], [1.093, 3.072, -12.666], [-1.759, 5.786, -12.631], [-0.605, 1.296, -12.601], [-3.408, 4.107, -12.609], [2.368, 4.181, -11.223], [-5.643, 9.872, -10.716], [-2.761, 10.411, -10.447], [-1.343, 6.254, -10.069], [1.415, 6.294, -9.919], [-2.119, 8.402, -8.952], [-6.318, 8.223, -8.932], [2.105, 3.936, -8.842], [-2.092, 4.218, -8.766], [4.158, 4.194, -7.394], [0.025, 4.127, -7.357], [-0.064, 8.43, -7.37], [-4.204, 8.306, -7.448], [0.003, 2.064, -5.873], [-0.003, 6.279, -5.926], [-4.18, 6.298, -5.88], [-4.171, 10.413, -5.938], [-2.087, 10.436, -4.428], [-6.262, 10.436, -4.428], [2.087, 6.262, -4.428], [-2.087, 6.262, -4.428], [-6.262, 8.349, -2.952], [2.087, 4.174, -2.952], [-2.087, 4.174, -2.952], [-2.087, 8.349, -2.952], [0.0, 8.349, -1.476], [-4.174, 8.349, -1.476], [4.174, 4.174, -1.476], [0.0, 4.174, -1.476], [-4.174, 6.262, 0.0], [-4.174, 10.436, 0.0], [0.0, 2.087, 0.0], [0.0, 6.262, 0.0], [2.087, 6.262, 1.476], [-2.087, 6.262, 1.476], [-2.087, 10.436, 1.476], [2.087, 2.087, 1.476], [-2.087, 4.174, 2.952], [-2.087, 8.349, 2.952], [-6.262, 8.349, 2.952], [2.087, 4.174, 2.952], [4.174, 4.174, 4.428], [0.0, 4.174, 4.428], [0.0, 8.349, 4.428], [-4.174, 8.349, 4.428], [-0.058, 2.076, 5.934], [0.028, 6.271, 5.898], [-4.134, 6.266, 5.93], [-4.16, 10.434, 5.876], [-2.094, 10.411, 7.36], [2.095, 2.094, 7.308], [2.024, 6.259, 7.482], [-2.004, 6.313, 7.41], [-6.178, 8.349, 8.797], [2.034, 4.068, 8.901], [-1.978, 4.236, 8.909], [-2.03, 8.407, 8.941], [0.094, 0.247, 10.167], [-4.061, 4.963, 10.187], [-4.152, 7.856, 10.318], [0.003, 3.48, 10.452], [-0.939, 1.588, 12.13], [-4.185, 9.428, 12.594], [-6.698, 6.934, 12.597], [-1.462, 6.626, 12.623], [1.61, 4.216, 12.677], [-3.981, 4.092, 12.654], [-4.747, 11.604, 13.474], [-1.982, 8.891, 13.507], [-4.065, 6.79, 13.537], [-6.981, 9.626, 13.53], [0.761, 6.169, 13.572], [-1.243, 3.98, 13.567], [-4.498, 9.169, 14.885], [-6.441, 7.208, 14.896], [1.116, 3.643, 14.9], [-0.926, 1.615, 14.898], [-1.702, 6.408, 14.935], [-3.667, 4.469, 14.931], [-6.86, 9.596, 16.274], [-4.079, 6.827, 16.27], [-1.284, 4.029, 16.288], [-4.756, 11.676, 16.34], [-1.997, 8.903, 16.353], [0.796, 6.125, 16.368], [-6.523, 7.149, 17.696], [-0.946, 1.581, 17.691], [-3.733, 4.377, 17.697], [-4.415, 9.259, 17.676], [1.165, 3.7, 17.7], [-1.632, 6.477, 17.699], [-6.857, 9.6, 19.081], [-1.286, 4.027, 19.093], [-4.078, 6.812, 19.089], [-4.765, 11.673, 19.082], [0.791, 6.121, 19.093], [-1.988, 8.899, 19.086], [-4.41, 9.253, 20.468], [1.159, 3.699, 20.471], [-1.629, 6.479, 20.476], [-6.514, 7.162, 20.475], [-0.948, 1.598, 20.481], [-3.732, 4.366, 20.461]]}}, {"contact_face": "(111)", "contact_strains_percent": [5.5, 1.6], "area_angstrom2": 87.1, "formula": "In40Ir51P48Zr18", "electron_barrier_eV": 0.28, "hole_barrier_eV": 1.06, "interface_energy_J_per_m2": 0.2, "k_mesh": [6, 2, 1], "largest_force_eV_per_angstrom": 0.114, "relaxation_settled": true, "thickest_mixed_layer_angstrom": 1.2, "contact_atoms": 69, "contact_atoms_over_3.6_angstrom_from_the_semiconductors": 33, "structure_from_the_learned_potential": {"lattice_angstrom": [[4.174, 4.174, 0.0], [-12.523, 8.349, 0.0], [-1.882, 1.642, 38.185]], "species": ["Zr", "Zr", "Zr", "Ir", "Ir", "Ir", "Ir", "Ir", "Ir", "Ir", "Ir", "Ir", "P", "Zr", "Ir", "Ir", "Ir", "Ir", "Zr", "Zr", "Ir", "Ir", "Ir", "Ir", "P", "P", "P", "P", "P", "P", "In", "In", "In", "In", "In", "P", "P", "P", "P", "P", "In", "In", "In", "In", "In", "P", "P", "P", "P", "P", "In", "In", "In", "In", "In", "P", "P", "P", "P", "P", "In", "In", "In", "In", "In", "P", "P", "P", "P", "P", "In", "In", "In", "In", "In", "P", "P", "P", "P", "P", "In", "In", "In", "In", "In", "P", "P", "P", "P", "P", "In", "In", "In", "In", "In", "P", "P", "P", "P", "P", "In", "In", "In", "In", "In", "P", "P", "P", "Ir", "Ir", "Ir", "Ir", "Zr", "Ir", "Zr", "Ir", "Ir", "Zr", "P", "P", "P", "Ir", "Ir", "Ir", "Ir", "Ir", "Ir", "Ir", "Ir", "Ir", "Zr", "Zr", "Zr", "Zr", "Zr", "Zr", "Ir", "Ir", "Ir", "Ir", "Ir", "Ir", "Ir", "Ir", "Ir", "Zr", "Zr", "Zr", "Ir", "Ir", "Ir", "Ir", "Ir", "Ir", "Ir", "Ir", "Ir"], "cartesian_positions_angstrom": [[-4.159, 7.976, -16.05], [-9.769, 9.415, -16.01], [-2.818, 2.462, -15.987], [-0.017, 1.788, -16.008], [-9.125, 6.59, -16.064], [-6.93, 8.807, -16.062], [-6.254, 5.901, -16.039], [-0.713, 4.534, -15.995], [-7.654, 11.494, -15.998], [2.039, 3.848, -15.97], [-3.513, 5.232, -15.975], [-1.407, 7.331, -15.976], [-8.001, 7.694, -14.298], [0.428, 3.403, -13.837], [-11.511, 8.912, -13.79], [-5.742, 7.574, -13.81], [-7.89, 5.443, -13.815], [-9.259, 11.113, -13.764], [-5.15, 4.749, -13.822], [-6.497, 10.354, -13.793], [-2.34, 4.124, -13.678], [-0.385, 6.104, -13.666], [-1.634, 1.27, -13.649], [-3.042, 6.792, -13.614], [-9.335, 8.868, -13.005], [-2.955, 2.51, -12.223], [-4.514, 7.324, -11.87], [-0.081, 1.1, -11.725], [-8.518, 11.374, -11.594], [-4.226, 9.543, -11.595], [-1.878, 5.772, -11.335], [-6.353, 10.41, -10.35], [-10.522, 10.374, -10.225], [-6.282, 6.202, -10.197], [-1.981, 2.045, -9.925], [-2.023, 4.375, -8.994], [-1.978, 8.098, -9.1], [-10.397, 8.276, -8.789], [-6.336, 8.347, -8.808], [1.989, 4.08, -8.66], [0.012, -0.027, -7.331], [-4.048, 8.301, -7.53], [-8.339, 8.295, -7.273], [-0.116, 4.27, -7.279], [-4.204, 4.233, -7.503], [-0.017, 2.102, -5.913], [-8.34, 6.163, -5.921], [-8.35, 10.415, -5.877], [0.011, 6.371, -5.897], [-4.166, 6.27, -5.953], [-6.262, 10.436, -4.428], [-2.087, 6.262, -4.428], [-6.262, 6.262, -4.428], [2.087, 2.087, -4.428], [-2.087, 2.087, -4.428], [-10.436, 8.349, -2.952], [-6.262, 4.174, -2.952], [-6.262, 8.349, -2.952], [2.087, 4.174, -2.952], [-2.087, 4.174, -2.952], [-4.174, 8.349, -1.476], [0.0, 4.174, -1.476], [-4.174, 4.174, -1.476], [-8.349, 8.349, -1.476], [0.0, 0.0, -1.476], [-8.349, 6.262, 0.0], [0.0, 6.262, 0.0], [-4.174, 6.262, 0.0], [-8.349, 10.436, 0.0], [0.0, 2.087, 0.0], [-2.087, 6.262, 1.476], [2.087, 2.087, 1.476], [-2.087, 2.087, 1.476], [-6.262, 6.262, 1.476], [-6.262, 10.436, 1.476], [-6.262, 4.174, 2.952], [2.087, 4.174, 2.952], [-2.087, 4.174, 2.952], [-6.262, 8.349, 2.952], [-10.436, 8.349, 2.952], [0.0, 4.174, 4.428], [-8.349, 8.349, 4.428], [0.0, 0.0, 4.428], [-4.174, 4.174, 4.428], [-4.174, 8.349, 4.428], [0.027, 6.264, 5.915], [-8.371, 10.441, 5.96], [0.132, 2.08, 5.911], [-4.228, 6.249, 5.845], [-8.42, 6.274, 5.912], [2.134, 2.069, 7.568], [-6.301, 6.288, 7.318], [-6.31, 10.474, 7.463], [-1.968, 2.026, 7.299], [-2.153, 6.238, 7.278], [-2.319, 8.342, 8.704], [-1.988, 4.146, 8.728], [-6.255, 8.312, 8.872], [2.075, 4.276, 8.96], [-10.378, 8.298, 9.094], [-4.252, 3.909, 9.794], [-4.249, 8.666, 10.459], [-0.044, 0.175, 10.499], [-0.154, 4.83, 10.433], [-8.135, 7.999, 10.556], [-4.2, 5.96, 11.384], [0.906, 2.559, 11.518], [-0.742, 7.588, 12.335], [-8.294, 6.148, 12.702], [-6.546, 9.566, 12.48], [-0.331, 3.839, 13.04], [0.291, 0.96, 13.083], [-2.398, 1.843, 13.216], [-3.085, 4.662, 13.166], [-9.438, 8.73, 13.234], [-5.693, 5.444, 13.158], [2.379, 3.12, 13.157], [-3.628, 7.606, 13.288], [-7.824, 11.153, 13.476], [-6.706, 7.576, 13.554], [-1.184, 5.876, 13.668], [-1.94, 3.39, 15.391], [-8.198, 7.638, 15.388], [-10.977, 8.272, 15.409], [2.907, 4.833, 15.418], [0.245, 5.551, 15.451], [-8.913, 10.345, 15.43], [-5.31, 7.004, 15.432], [-3.24, 9.096, 15.414], [-2.626, 6.284, 15.474], [-6.021, 9.741, 15.355], [-4.667, 4.169, 15.457], [0.824, 2.709, 15.46], [-8.446, 12.001, 17.708], [-7.02, 6.439, 17.724], [-1.467, 5.023, 17.734], [1.311, 4.314, 17.688], [-9.834, 7.095, 17.636], [-4.25, 5.728, 17.685], [-10.53, 9.89, 17.675], [-4.941, 8.551, 17.644], [-3.547, 2.952, 17.677], [-0.763, 2.257, 17.678], [-7.686, 9.218, 17.601], [-2.134, 7.846, 17.669], [-9.309, 8.739, 19.848], [-3.76, 7.368, 19.906], [1.783, 5.959, 19.911], [0.407, 1.091, 19.937], [-6.528, 8.049, 19.905], [-0.988, 6.675, 19.935], [-7.23, 10.805, 19.868], [-5.843, 5.268, 19.954], [-0.285, 3.861, 19.957], [2.48, 3.162, 19.933], [-4.454, 10.143, 19.923], [-3.084, 4.567, 19.949]]}, "structure_relaxed_in_r2scan": {"lattice_angstrom": [[4.174, 4.174, 0.0], [-12.523, 8.349, 0.0], [-1.817, 1.626, 38.112]], "species": ["Zr", "Zr", "Zr", "Ir", "Ir", "Ir", "Ir", "Ir", "Ir", "Ir", "Ir", "Ir", "P", "Zr", "Ir", "Ir", "Ir", "Ir", "Zr", "Zr", "Ir", "Ir", "Ir", "Ir", "P", "P", "P", "P", "P", "P", "In", "In", "In", "In", "In", "P", "P", "P", "P", "P", "In", "In", "In", "In", "In", "P", "P", "P", "P", "P", "In", "In", "In", "In", "In", "P", "P", "P", "P", "P", "In", "In", "In", "In", "In", "P", "P", "P", "P", "P", "In", "In", "In", "In", "In", "P", "P", "P", "P", "P", "In", "In", "In", "In", "In", "P", "P", "P", "P", "P", "In", "In", "In", "In", "In", "P", "P", "P", "P", "P", "In", "In", "In", "In", "In", "P", "P", "P", "Ir", "Ir", "Ir", "Ir", "Zr", "Ir", "Zr", "Ir", "Ir", "Zr", "P", "P", "P", "Ir", "Ir", "Ir", "Ir", "Ir", "Ir", "Ir", "Ir", "Ir", "Zr", "Zr", "Zr", "Zr", "Zr", "Zr", "Ir", "Ir", "Ir", "Ir", "Ir", "Ir", "Ir", "Ir", "Ir", "Zr", "Zr", "Zr", "Ir", "Ir", "Ir", "Ir", "Ir", "Ir", "Ir", "Ir", "Ir"], "cartesian_positions_angstrom": [[-4.112, 7.974, -15.988], [-9.742, 9.434, -15.923], [-2.787, 2.466, -15.91], [0.029, 1.819, -15.918], [-9.071, 6.575, -16.0], [-6.87, 8.808, -15.988], [-6.221, 5.904, -15.986], [-0.67, 4.541, -15.943], [-7.628, 11.483, -15.948], [2.063, 3.838, -15.917], [-3.484, 5.218, -15.916], [-1.352, 7.349, -15.918], [-7.967, 7.701, -14.265], [0.497, 3.416, -13.772], [-11.488, 8.934, -13.728], [-5.709, 7.574, -13.799], [-7.835, 5.452, -13.784], [-9.194, 11.175, -13.723], [-5.098, 4.773, -13.78], [-6.433, 10.396, -13.738], [-2.278, 4.173, -13.627], [-0.39, 6.109, -13.629], [-1.579, 1.282, -13.617], [-3.026, 6.847, -13.595], [-9.309, 8.937, -12.992], [-2.934, 2.531, -12.252], [-4.532, 7.296, -11.846], [-0.077, 1.172, -11.679], [-8.461, 11.45, -11.569], [-4.239, 9.507, -11.588], [-1.892, 5.805, -11.312], [-6.342, 10.415, -10.331], [-10.442, 10.384, -10.257], [-6.305, 6.17, -10.206], [-1.991, 2.065, -9.927], [-2.032, 4.39, -8.991], [-1.988, 8.06, -9.098], [-10.396, 8.294, -8.789], [-6.338, 8.332, -8.819], [1.975, 4.088, -8.692], [-0.002, -0.017, -7.351], [-4.06, 8.291, -7.532], [-8.336, 8.303, -7.272], [-0.116, 4.262, -7.286], [-4.208, 4.214, -7.508], [-0.019, 2.101, -5.908], [-8.341, 6.164, -5.916], [-8.352, 10.43, -5.874], [0.008, 6.361, -5.894], [-4.172, 6.258, -5.949], [-6.262, 10.436, -4.428], [-2.087, 6.262, -4.428], [-6.262, 6.262, -4.428], [2.087, 2.087, -4.428], [-2.087, 2.087, -4.428], [-10.436, 8.349, -2.952], [-6.262, 4.174, -2.952], [-6.262, 8.349, -2.952], [2.087, 4.174, -2.952], [-2.087, 4.174, -2.952], [-4.174, 8.349, -1.476], [0.0, 4.174, -1.476], [-4.174, 4.174, -1.476], [-8.349, 8.349, -1.476], [0.0, 0.0, -1.476], [-8.349, 6.262, 0.0], [0.0, 6.262, 0.0], [-4.174, 6.262, 0.0], [-8.349, 10.436, 0.0], [0.0, 2.087, 0.0], [-2.087, 6.262, 1.476], [2.087, 2.087, 1.476], [-2.087, 2.087, 1.476], [-6.262, 6.262, 1.476], [-6.262, 10.436, 1.476], [-6.262, 4.174, 2.952], [2.087, 4.174, 2.952], [-2.087, 4.174, 2.952], [-6.262, 8.349, 2.952], [-10.436, 8.349, 2.952], [0.0, 4.174, 4.428], [-8.349, 8.349, 4.428], [0.0, 0.0, 4.428], [-4.174, 4.174, 4.428], [-4.174, 8.349, 4.428], [-0.01, 6.262, 5.908], [-8.417, 10.442, 5.959], [0.084, 2.079, 5.905], [-4.251, 6.25, 5.846], [-8.439, 6.281, 5.902], [2.065, 2.055, 7.573], [-6.327, 6.289, 7.321], [-6.334, 10.482, 7.45], [-2.017, 1.993, 7.287], [-2.18, 6.265, 7.281], [-2.426, 8.355, 8.722], [-2.099, 4.122, 8.681], [-6.253, 8.326, 8.85], [2.019, 4.272, 8.973], [-10.51, 8.293, 9.109], [-4.36, 4.087, 9.775], [-4.316, 8.766, 10.557], [-0.175, -0.056, 10.674], [-0.238, 4.434, 10.394], [-8.209, 8.391, 10.472], [-4.119, 6.007, 11.397], [1.092, 2.473, 11.566], [-0.613, 7.599, 12.312], [-8.359, 6.051, 13.008], [-6.556, 9.561, 12.443], [-0.267, 3.846, 13.025], [0.374, 0.992, 13.127], [-2.312, 1.864, 13.242], [-2.997, 4.708, 13.161], [-9.306, 8.814, 13.232], [-5.636, 5.481, 13.13], [2.513, 3.207, 13.172], [-3.539, 7.562, 13.334], [-7.696, 11.204, 13.562], [-6.667, 7.558, 13.544], [-1.086, 5.894, 13.666], [-1.876, 3.427, 15.389], [-8.154, 7.607, 15.393], [-10.901, 8.292, 15.408], [2.978, 4.852, 15.416], [0.294, 5.561, 15.45], [-8.852, 10.36, 15.422], [-5.271, 6.973, 15.422], [-3.161, 9.109, 15.432], [-2.556, 6.264, 15.488], [-5.949, 9.724, 15.374], [-4.591, 4.206, 15.455], [0.892, 2.737, 15.446], [-8.352, 12.021, 17.713], [-6.927, 6.465, 17.724], [-1.372, 5.047, 17.746], [1.399, 4.332, 17.69], [-9.755, 7.118, 17.633], [-4.168, 5.731, 17.678], [-10.436, 9.914, 17.686], [-4.84, 8.554, 17.634], [-3.453, 2.963, 17.681], [-0.676, 2.274, 17.687], [-7.604, 9.237, 17.6], [-2.039, 7.863, 17.669], [-9.206, 8.739, 19.841], [-3.656, 7.357, 19.899], [1.896, 5.959, 19.908], [0.513, 1.086, 19.932], [-6.417, 8.056, 19.898], [-0.869, 6.69, 19.943], [-7.124, 10.814, 19.855], [-5.747, 5.268, 19.944], [-0.189, 3.867, 19.955], [2.584, 3.162, 19.927], [-4.343, 10.124, 19.905], [-2.999, 4.552, 19.954]]}}, {"contact_face": "(110)", "contact_strains_percent": [0.1, -5.6], "area_angstrom2": 104.6, "formula": "In48Ir65P55Zr25", "electron_barrier_eV": 0.35, "hole_barrier_eV": 0.99, "interface_energy_J_per_m2": 0.35, "rough_electron_barriers_at_the_semiconductors_upper_and_lower_faces_from_the_field_in_its_middle_eV": [0.41, 0.28], "k_mesh": [4, 2, 1], "largest_force_eV_per_angstrom": 0.117, "relaxation_settled": true, "thickest_mixed_layer_angstrom": 1.6, "contact_atoms": 90, "contact_atoms_over_3.6_angstrom_from_the_semiconductors": 50, "structure_from_the_learned_potential": {"lattice_angstrom": [[4.174, 8.349, 0.0], [-8.349, 8.349, 0.0], [0.239, -0.151, 37.929]], "species": ["Zr", "Zr", "Zr", "Zr", "Zr", "Ir", "Ir", "Ir", "Ir", "Ir", "Ir", "Ir", "Ir", "Ir", "Ir", "Ir", "Ir", "Ir", "Ir", "Ir", "Zr", "Ir", "Zr", "Zr", "Zr", "Zr", "Ir", "P", "Ir", "Ir", "Ir", "P", "P", "P", "P", "P", "P", "In", "In", "In", "In", "In", "In", "P", "P", "P", "P", "P", "P", "In", "In", "In", "In", "In", "In", "P", "P", "P", "P", "P", "P", "In", "In", "In", "In", "In", "In", "P", "P", "P", "P", "P", "P", "In", "In", "In", "In", "In", "In", "P", "P", "P", "P", "P", "P", "In", "In", "In", "In", "In", "In", "P", "P", "P", "P", "P", "P", "In", "In", "In", "In", "In", "In", "P", "P", "P", "P", "P", "P", "In", "In", "In", "In", "In", "In", "P", "P", "P", "P", "P", "P", "In", "In", "In", "In", "In", "In", "Ir", "P", "P", "P", "P", "P", "P", "Ir", "Ir", "Ir", "Ir", "Zr", "Zr", "Zr", "Zr", "Zr", "Ir", "Ir", "Ir", "Ir", "Ir", "Ir", "Ir", "Ir", "Ir", "Ir", "Ir", "Ir", "Ir", "Ir", "Ir", "Zr", "Zr", "Zr", "Zr", "Zr", "Ir", "Ir", "Ir", "Ir", "Ir", "Ir", "Ir", "Ir", "Ir", "Ir", "Zr", "Zr", "Zr", "Zr", "Zr", "Ir", "Ir", "Ir", "Ir", "Ir", "Ir", "Ir", "Ir", "Ir", "Ir", "Ir", "Ir", "Ir", "Ir", "Ir"], "cartesian_positions_angstrom": [[-4.671, 7.278, -16.266], [-1.294, 8.982, -16.236], [-3.878, 13.946, -16.231], [1.147, 3.931, -16.218], [-2.217, 2.258, -16.206], [-2.606, 11.447, -16.184], [-5.939, 9.795, -16.176], [-3.423, 4.784, -16.152], [3.2, 8.072, -16.144], [-0.058, 6.425, -16.117], [-3.601, 9.344, -14.84], [-6.99, 7.722, -14.823], [-1.566, 13.538, -14.817], [-2.358, 6.915, -14.796], [0.083, 1.817, -14.792], [-1.179, 4.37, -14.776], [-0.358, 11.128, -14.741], [-4.916, 11.873, -14.75], [0.99, 8.49, -14.714], [2.197, 6.004, -14.661], [-5.795, 9.702, -13.351], [-1.368, 8.985, -13.329], [-3.493, 5.022, -13.322], [3.347, 8.132, -13.289], [-2.795, 11.455, -13.287], [-0.159, 6.45, -13.21], [1.1, 3.786, -13.197], [-5.646, 6.826, -13.17], [-2.273, 2.316, -13.116], [-3.648, 14.059, -13.03], [-3.621, 7.768, -12.576], [-1.068, 4.162, -12.446], [2.548, 5.375, -12.411], [0.791, 8.749, -12.386], [-0.344, 11.002, -12.282], [0.397, 1.842, -11.87], [-3.964, 9.812, -11.436], [-2.079, 6.555, -10.599], [-2.654, 14.497, -10.588], [1.146, 6.294, -10.323], [-1.75, 2.144, -10.27], [-1.905, 10.442, -10.072], [-6.07, 10.352, -10.056], [-2.083, 4.338, -8.995], [2.102, 8.328, -8.933], [-6.323, 8.109, -8.892], [2.066, 4.235, -8.875], [-2.08, 12.649, -8.86], [-1.966, 8.319, -8.72], [-0.013, -0.05, -7.385], [-0.032, 4.167, -7.399], [0.107, 8.384, -7.295], [0.06, 12.578, -7.431], [-4.178, 8.298, -7.42], [-4.195, 12.541, -7.375], [-0.012, 2.066, -5.934], [0.016, 6.248, -5.902], [0.011, 10.503, -5.91], [-4.163, 6.257, -5.897], [-4.19, 10.412, -5.949], [-4.183, 14.599, -5.883], [-6.262, 6.262, -4.428], [-6.262, 10.436, -4.428], [2.087, 6.262, -4.428], [-2.087, 2.087, -4.428], [-2.087, 6.262, -4.428], [-2.087, 10.436, -4.428], [-6.262, 8.349, -2.952], [2.087, 4.174, -2.952], [2.087, 8.349, -2.952], [-2.087, 4.174, -2.952], [-2.087, 8.349, -2.952], [-2.087, 12.524, -2.952], [0.0, 12.524, -1.476], [-4.174, 8.349, -1.476], [-4.174, 12.524, -1.476], [0.0, 0.0, -1.476], [0.0, 4.174, -1.476], [0.0, 8.349, -1.476], [-4.174, 6.262, 0.0], [-4.174, 10.436, 0.0], [-4.174, 14.611, 0.0], [0.0, 2.087, 0.0], [0.0, 6.262, 0.0], [0.0, 10.436, 0.0], [-2.087, 2.087, 1.476], [-2.087, 6.262, 1.476], [-2.087, 10.436, 1.476], [-2.087, 14.611, 1.476], [-6.262, 10.436, 1.476], [2.087, 6.262, 1.476], [-2.087, 4.174, 2.952], [-2.087, 8.349, 2.952], [-2.087, 12.524, 2.952], [-6.262, 8.349, 2.952], [2.087, 4.174, 2.952], [2.087, 8.349, 2.952], [0.0, 0.0, 4.428], [0.0, 4.174, 4.428], [0.0, 8.349, 4.428], [-4.174, 4.174, 4.428], [-4.174, 8.349, 4.428], [-4.174, 12.524, 4.428], [-0.072, 2.087, 5.868], [0.015, 6.256, 5.922], [-0.102, 10.47, 5.991], [-4.133, 6.244, 5.894], [-4.138, 10.45, 5.927], [-4.092, 14.599, 5.86], [-2.027, 14.576, 7.368], [-6.311, 10.434, 7.257], [2.184, 6.266, 7.29], [-2.135, 2.135, 7.386], [-2.086, 6.257, 7.409], [-2.165, 10.555, 7.609], [-6.2, 8.365, 8.716], [2.127, 8.345, 8.762], [-6.232, 12.479, 8.752], [-2.155, 8.336, 8.955], [-1.96, 4.172, 8.956], [-2.249, 12.785, 9.21], [0.036, 7.515, 10.045], [-4.072, 16.169, 10.09], [-4.135, 4.443, 10.304], [0.216, 4.549, 10.408], [-4.296, 8.406, 10.453], [-4.922, 11.322, 10.622], [-3.562, 13.659, 11.121], [0.132, 1.853, 12.118], [0.018, 10.73, 12.17], [-2.235, 7.07, 12.238], [1.214, 8.469, 12.242], [-2.228, 14.452, 12.711], [-5.04, 13.154, 12.759], [1.322, 3.704, 12.868], [-4.408, 7.158, 12.895], [-1.955, 2.062, 13.046], [-1.08, 8.855, 13.076], [-2.491, 11.463, 13.062], [0.14, 6.178, 13.058], [3.617, 7.678, 13.089], [-5.65, 9.582, 13.147], [-3.082, 4.635, 13.172], [0.352, 1.62, 14.513], [-3.376, 9.255, 14.522], [-1.294, 13.39, 14.542], [-4.672, 11.696, 14.553], [-0.108, 10.968, 14.565], [-6.721, 7.52, 14.564], [-0.876, 4.17, 14.565], [-2.119, 6.722, 14.584], [1.212, 8.298, 14.594], [2.402, 5.839, 14.607], [-2.373, 11.331, 15.929], [3.487, 7.929, 15.942], [-5.706, 9.618, 15.971], [-3.171, 4.644, 15.974], [0.124, 6.294, 15.979], [-1.957, 2.102, 16.008], [-1.097, 8.83, 16.032], [-4.417, 7.154, 16.031], [1.363, 3.744, 16.047], [-3.612, 13.795, 16.059], [2.424, 5.849, 17.441], [-0.06, 10.904, 17.418], [-6.732, 7.54, 17.431], [-0.913, 4.195, 17.43], [-3.404, 9.234, 17.423], [-4.678, 11.704, 17.439], [1.195, 8.369, 17.428], [-1.294, 13.4, 17.431], [0.337, 1.67, 17.427], [-2.143, 6.725, 17.445], [3.481, 7.944, 18.857], [-3.189, 4.641, 18.875], [-5.714, 9.624, 18.876], [0.142, 6.28, 18.868], [-2.361, 11.313, 18.845], [-3.612, 13.802, 18.847], [-1.947, 2.111, 18.868], [-4.436, 7.133, 18.872], [1.379, 3.766, 18.871], [-1.092, 8.81, 18.858], [1.196, 8.365, 20.289], [-1.325, 13.386, 20.288], [0.328, 1.675, 20.323], [-2.116, 6.72, 20.306], [-4.661, 11.712, 20.287], [2.428, 5.86, 20.292], [-0.066, 10.91, 20.291], [-6.758, 7.534, 20.295], [-0.906, 4.195, 20.307], [-3.391, 9.227, 20.275]]}, "structure_relaxed_in_r2scan": {"lattice_angstrom": [[4.174, 8.349, 0.0], [-8.349, 8.349, 0.0], [0.244, -0.164, 37.917]], "species": ["Zr", "Zr", "Zr", "Zr", "Zr", "Ir", "Ir", "Ir", "Ir", "Ir", "Ir", "Ir", "Ir", "Ir", "Ir", "Ir", "Ir", "Ir", "Ir", "Ir", "Zr", "Ir", "Zr", "Zr", "Zr", "Zr", "Ir", "P", "Ir", "Ir", "Ir", "P", "P", "P", "P", "P", "P", "In", "In", "In", "In", "In", "In", "P", "P", "P", "P", "P", "P", "In", "In", "In", "In", "In", "In", "P", "P", "P", "P", "P", "P", "In", "In", "In", "In", "In", "In", "P", "P", "P", "P", "P", "P", "In", "In", "In", "In", "In", "In", "P", "P", "P", "P", "P", "P", "In", "In", "In", "In", "In", "In", "P", "P", "P", "P", "P", "P", "In", "In", "In", "In", "In", "In", "P", "P", "P", "P", "P", "P", "In", "In", "In", "In", "In", "In", "P", "P", "P", "P", "P", "P", "In", "In", "In", "In", "In", "In", "Ir", "P", "P", "P", "P", "P", "P", "Ir", "Ir", "Ir", "Ir", "Zr", "Zr", "Zr", "Zr", "Zr", "Ir", "Ir", "Ir", "Ir", "Ir", "Ir", "Ir", "Ir", "Ir", "Ir", "Ir", "Ir", "Ir", "Ir", "Ir", "Zr", "Zr", "Zr", "Zr", "Zr", "Ir", "Ir", "Ir", "Ir", "Ir", "Ir", "Ir", "Ir", "Ir", "Ir", "Zr", "Zr", "Zr", "Zr", "Zr", "Ir", "Ir", "Ir", "Ir", "Ir", "Ir", "Ir", "Ir", "Ir", "Ir", "Ir", "Ir", "Ir", "Ir", "Ir"], "cartesian_positions_angstrom": [[-4.671, 7.274, -16.269], [-1.294, 8.97, -16.228], [-3.87, 13.936, -16.243], [1.143, 3.912, -16.205], [-2.206, 2.261, -16.225], [-2.608, 11.442, -16.174], [-5.938, 9.784, -16.167], [-3.431, 4.785, -16.133], [3.204, 8.075, -16.132], [-0.064, 6.428, -16.107], [-3.588, 9.34, -14.843], [-7.001, 7.709, -14.831], [-1.562, 13.521, -14.813], [-2.359, 6.91, -14.786], [0.091, 1.806, -14.743], [-1.193, 4.374, -14.738], [-0.33, 11.117, -14.703], [-4.92, 11.869, -14.729], [0.996, 8.506, -14.708], [2.214, 5.978, -14.678], [-5.768, 9.672, -13.356], [-1.373, 8.961, -13.31], [-3.52, 5.043, -13.298], [3.332, 8.07, -13.306], [-2.802, 11.437, -13.281], [-0.118, 6.456, -13.245], [1.127, 3.813, -13.2], [-5.629, 6.838, -13.226], [-2.23, 2.297, -13.047], [-3.636, 14.039, -13.048], [-3.65, 7.774, -12.569], [-1.058, 4.192, -12.441], [2.566, 5.384, -12.418], [0.771, 8.738, -12.386], [-0.34, 10.989, -12.283], [0.297, 1.852, -12.032], [-4.016, 9.851, -11.4], [-2.08, 6.536, -10.609], [-2.594, 14.51, -10.615], [1.104, 6.309, -10.316], [-1.806, 2.152, -10.237], [-1.976, 10.459, -10.042], [-6.149, 10.398, -10.069], [-2.072, 4.348, -8.97], [2.1, 8.322, -8.932], [-6.333, 8.142, -8.914], [2.038, 4.264, -8.871], [-2.07, 12.666, -8.85], [-1.966, 8.317, -8.731], [-0.015, -0.053, -7.386], [-0.034, 4.163, -7.375], [0.108, 8.384, -7.294], [0.064, 12.574, -7.414], [-4.189, 8.313, -7.437], [-4.201, 12.539, -7.389], [-0.01, 2.058, -5.922], [0.014, 6.254, -5.889], [0.009, 10.5, -5.899], [-4.166, 6.274, -5.899], [-4.19, 10.418, -5.946], [-4.184, 14.595, -5.883], [-6.262, 6.262, -4.428], [-6.262, 10.436, -4.428], [2.087, 6.262, -4.428], [-2.087, 2.087, -4.428], [-2.087, 6.262, -4.428], [-2.087, 10.436, -4.428], [-6.262, 8.349, -2.952], [2.087, 4.174, -2.952], [2.087, 8.349, -2.952], [-2.087, 4.174, -2.952], [-2.087, 8.349, -2.952], [-2.087, 12.524, -2.952], [0.0, 12.524, -1.476], [-4.174, 8.349, -1.476], [-4.174, 12.524, -1.476], [0.0, 0.0, -1.476], [0.0, 4.174, -1.476], [0.0, 8.349, -1.476], [-4.174, 6.262, 0.0], [-4.174, 10.436, 0.0], [-4.174, 14.611, 0.0], [0.0, 2.087, 0.0], [0.0, 6.262, 0.0], [0.0, 10.436, 0.0], [-2.087, 2.087, 1.476], [-2.087, 6.262, 1.476], [-2.087, 10.436, 1.476], [-2.087, 14.611, 1.476], [-6.262, 10.436, 1.476], [2.087, 6.262, 1.476], [-2.087, 4.174, 2.952], [-2.087, 8.349, 2.952], [-2.087, 12.524, 2.952], [-6.262, 8.349, 2.952], [2.087, 4.174, 2.952], [2.087, 8.349, 2.952], [0.0, 0.0, 4.428], [0.0, 4.174, 4.428], [0.0, 8.349, 4.428], [-4.174, 4.174, 4.428], [-4.174, 8.349, 4.428], [-4.174, 12.524, 4.428], [-0.089, 2.089, 5.87], [0.01, 6.259, 5.928], [-0.096, 10.478, 5.991], [-4.128, 6.245, 5.887], [-4.141, 10.456, 5.919], [-4.1, 14.604, 5.849], [-2.032, 14.598, 7.344], [-6.32, 10.454, 7.244], [2.187, 6.266, 7.301], [-2.143, 2.136, 7.422], [-2.094, 6.266, 7.428], [-2.162, 10.574, 7.6], [-6.168, 8.383, 8.692], [2.162, 8.335, 8.787], [-6.25, 12.482, 8.758], [-2.131, 8.366, 8.949], [-2.005, 4.189, 8.992], [-2.333, 12.829, 9.183], [0.051, 7.517, 10.038], [-4.009, 16.228, 10.108], [-4.232, 4.486, 10.283], [0.2, 4.549, 10.427], [-4.274, 8.423, 10.454], [-4.855, 11.344, 10.589], [-3.59, 13.689, 11.171], [0.144, 1.844, 12.083], [0.031, 10.73, 12.167], [-2.235, 7.04, 12.204], [1.213, 8.457, 12.272], [-2.248, 14.489, 12.74], [-5.03, 13.124, 12.799], [1.326, 3.699, 12.905], [-4.412, 7.144, 12.9], [-1.936, 2.034, 13.044], [-1.066, 8.824, 13.033], [-2.476, 11.461, 13.084], [0.145, 6.159, 13.075], [3.609, 7.648, 13.093], [-5.648, 9.563, 13.115], [-3.068, 4.625, 13.159], [0.352, 1.614, 14.483], [-3.363, 9.244, 14.442], [-1.293, 13.395, 14.53], [-4.68, 11.671, 14.559], [-0.111, 10.955, 14.521], [-6.714, 7.514, 14.567], [-0.882, 4.141, 14.522], [-2.119, 6.719, 14.559], [1.24, 8.25, 14.578], [2.403, 5.803, 14.615], [-2.373, 11.313, 15.916], [3.5, 7.912, 15.932], [-5.694, 9.596, 15.957], [-3.169, 4.622, 15.946], [0.124, 6.266, 15.973], [-1.95, 2.088, 15.997], [-1.092, 8.812, 16.012], [-4.41, 7.141, 16.027], [1.358, 3.72, 16.049], [-3.612, 13.777, 16.052], [2.428, 5.838, 17.444], [-0.057, 10.885, 17.417], [-6.735, 7.527, 17.426], [-0.917, 4.185, 17.447], [-3.4, 9.215, 17.42], [-4.669, 11.684, 17.431], [1.198, 8.359, 17.424], [-1.29, 13.373, 17.421], [0.34, 1.647, 17.435], [-2.132, 6.701, 17.438], [3.487, 7.918, 18.852], [-3.187, 4.616, 18.873], [-5.703, 9.607, 18.86], [0.149, 6.269, 18.859], [-2.354, 11.289, 18.834], [-3.605, 13.777, 18.847], [-1.947, 2.086, 18.863], [-4.433, 7.114, 18.85], [1.381, 3.752, 18.865], [-1.089, 8.792, 18.846], [1.204, 8.338, 20.286], [-1.311, 13.362, 20.275], [0.342, 1.656, 20.3], [-2.118, 6.697, 20.288], [-4.656, 11.686, 20.268], [2.431, 5.842, 20.282], [-0.062, 10.881, 20.28], [-6.747, 7.525, 20.269], [-0.897, 4.178, 20.296], [-3.388, 9.205, 20.266]]}}, {"contact_face": "(100)", "contact_strains_percent": [5.5, 5.5], "area_angstrom2": 69.7, "formula": "In32Ir45P36Zr17", "electron_barrier_eV": 0.15, "hole_barrier_eV": 1.19, "interface_energy_J_per_m2": -0.12, "rough_electron_barriers_at_the_semiconductors_upper_and_lower_faces_from_the_field_in_its_middle_eV": [-0.04, 0.34], "k_mesh": [4, 4, 1], "largest_force_eV_per_angstrom": 0.059, "relaxation_settled": true, "thickest_mixed_layer_angstrom": 0.4, "contact_atoms": 62, "contact_atoms_over_3.6_angstrom_from_the_semiconductors": 38, "structure_from_the_learned_potential": {"lattice_angstrom": [[8.349, 0.0, 0.0], [0.0, 8.349, 0.0], [2.082, 2.091, 39.257]], "species": ["Zr", "Zr", "Ir", "Ir", "Ir", "Ir", "Zr", "Zr", "Ir", "P", "Ir", "Ir", "Ir", "Ir", "P", "P", "P", "Zr", "In", "In", "In", "In", "P", "P", "P", "P", "In", "In", "In", "In", "P", "P", "P", "P", "In", "In", "In", "In", "P", "P", "P", "P", "In", "In", "In", "In", "P", "P", "P", "P", "In", "In", "In", "In", "P", "P", "P", "P", "In", "In", "In", "In", "P", "P", "P", "P", "In", "In", "In", "In", "P", "P", "P", "P", "In", "In", "In", "In", "P", "P", "P", "P", "Ir", "Ir", "Ir", "Ir", "Zr", "Zr", "Zr", "Zr", "Ir", "Ir", "Ir", "Ir", "Ir", "Ir", "Ir", "Ir", "Zr", "Zr", "Zr", "Zr", "Ir", "Ir", "Ir", "Ir", "Ir", "Ir", "Ir", "Ir", "Ir", "Ir", "Ir", "Ir", "Zr", "Zr", "Zr", "Zr", "Ir", "Ir", "Ir", "Ir", "Ir", "Ir", "Ir", "Ir", "Ir", "Ir", "Ir", "Ir"], "cartesian_positions_angstrom": [[6.262, 2.144, -14.41], [6.261, 6.199, -14.409], [4.245, 8.348, -14.341], [8.28, 8.345, -14.338], [0.032, 4.172, -14.339], [4.143, 4.172, -14.339], [2.085, 6.289, -14.304], [2.085, 2.058, -14.302], [6.265, 4.167, -12.553], [0.871, 8.344, -12.278], [4.253, 6.255, -12.274], [8.276, 2.085, -12.276], [4.252, 2.087, -12.274], [8.276, 6.254, -12.276], [3.312, 8.344, -12.278], [0.849, 4.17, -12.221], [3.329, 4.171, -12.221], [6.262, 8.345, -11.96], [6.264, 5.886, -10.352], [6.263, 2.454, -10.35], [2.09, 2.089, -10.378], [2.089, 6.247, -10.377], [6.265, 8.342, -9.119], [2.086, 4.168, -8.827], [2.088, 8.343, -8.878], [6.264, 4.169, -8.549], [4.089, 4.174, -7.27], [4.226, 8.349, -7.497], [0.086, 4.174, -7.266], [-0.05, 8.348, -7.497], [4.175, 6.315, -5.908], [4.176, 2.033, -5.908], [0.001, 6.315, -5.908], [0.001, 2.031, -5.907], [6.262, 2.087, -4.428], [6.262, 6.262, -4.428], [2.087, 2.087, -4.428], [2.087, 6.262, -4.428], [6.262, 4.174, -2.952], [6.262, 0.0, -2.952], [2.087, 4.174, -2.952], [2.087, 0.0, -2.952], [0.0, 8.349, -1.476], [0.0, 4.174, -1.476], [4.174, 8.349, -1.476], [4.174, 4.174, -1.476], [0.0, 2.087, 0.0], [0.0, 6.262, 0.0], [4.174, 2.087, 0.0], [4.174, 6.262, 0.0], [2.087, 6.262, 1.476], [2.087, 2.087, 1.476], [6.262, 6.262, 1.476], [6.262, 2.087, 1.476], [2.087, 0.0, 2.952], [2.087, 4.174, 2.952], [6.262, 0.0, 2.952], [6.262, 4.174, 2.952], [4.174, 4.174, 4.428], [4.174, 8.349, 4.428], [0.0, 4.174, 4.428], [0.0, 0.0, 4.428], [4.175, 6.261, 5.922], [4.174, 2.086, 5.922], [0.0, 6.261, 5.922], [0.0, 2.086, 5.922], [6.261, 2.088, 7.379], [6.261, 6.263, 7.379], [2.086, 2.088, 7.379], [2.087, 6.263, 7.379], [2.089, 4.174, 8.874], [6.263, 4.174, 8.874], [6.263, 8.349, 8.874], [2.089, 8.349, 8.874], [0.002, 8.347, 10.338], [0.002, 4.174, 10.338], [4.176, 4.173, 10.338], [4.176, 8.349, 10.338], [8.342, 6.258, 11.997], [4.168, 6.258, 11.996], [8.344, 2.084, 11.995], [4.17, 2.084, 11.997], [2.083, 6.259, 13.494], [6.258, 6.259, 13.494], [2.083, 2.084, 13.494], [6.257, 2.084, 13.494], [-0.002, 4.17, 13.67], [4.172, 8.345, 13.67], [-0.003, 8.349, 13.67], [4.171, 4.174, 13.671], [8.346, 2.086, 15.418], [4.171, 6.26, 15.42], [8.345, 6.26, 15.413], [4.171, 2.086, 15.415], [6.258, 8.349, 15.429], [6.258, 4.174, 15.429], [2.083, 8.349, 15.43], [2.083, 4.174, 15.43], [4.168, 4.169, 17.376], [4.167, 8.354, 17.376], [8.342, 4.182, 17.377], [8.342, 8.341, 17.377], [6.259, 6.258, 17.334], [6.258, 2.084, 17.334], [2.079, 6.258, 17.334], [2.081, 2.084, 17.334], [4.172, 6.262, 19.246], [4.172, 2.088, 19.256], [8.347, 6.262, 19.257], [8.347, 2.087, 19.241], [6.254, 4.176, 19.241], [6.254, 0.003, 19.24], [2.087, 4.176, 19.241], [2.087, 0.003, 19.241], [4.168, 4.193, 21.144], [4.168, 8.333, 21.145], [8.343, 4.147, 21.133], [8.342, 8.378, 21.133], [6.254, 6.259, 21.141], [6.231, 2.085, 21.15], [2.086, 6.258, 21.142], [2.109, 2.084, 21.15], [4.172, 6.263, 23.12], [4.172, 2.089, 23.092], [8.345, 6.263, 22.986], [8.347, 2.087, 23.019], [6.234, 4.177, 23.058], [6.233, 0.004, 23.058], [2.108, 4.175, 23.058], [2.107, 0.004, 23.058]]}, "structure_relaxed_in_r2scan": {"lattice_angstrom": [[8.349, 0.0, 0.0], [0.0, 8.349, 0.0], [2.083, 2.093, 39.214]], "species": ["Zr", "Zr", "Ir", "Ir", "Ir", "Ir", "Zr", "Zr", "Ir", "P", "Ir", "Ir", "Ir", "Ir", "P", "P", "P", "Zr", "In", "In", "In", "In", "P", "P", "P", "P", "In", "In", "In", "In", "P", "P", "P", "P", "In", "In", "In", "In", "P", "P", "P", "P", "In", "In", "In", "In", "P", "P", "P", "P", "In", "In", "In", "In", "P", "P", "P", "P", "In", "In", "In", "In", "P", "P", "P", "P", "In", "In", "In", "In", "P", "P", "P", "P", "In", "In", "In", "In", "P", "P", "P", "P", "Ir", "Ir", "Ir", "Ir", "Zr", "Zr", "Zr", "Zr", "Ir", "Ir", "Ir", "Ir", "Ir", "Ir", "Ir", "Ir", "Zr", "Zr", "Zr", "Zr", "Ir", "Ir", "Ir", "Ir", "Ir", "Ir", "Ir", "Ir", "Ir", "Ir", "Ir", "Ir", "Zr", "Zr", "Zr", "Zr", "Ir", "Ir", "Ir", "Ir", "Ir", "Ir", "Ir", "Ir", "Ir", "Ir", "Ir", "Ir"], "cartesian_positions_angstrom": [[6.263, 2.108, -14.475], [6.263, 6.243, -14.475], [4.235, 8.35, -14.368], [8.292, 8.35, -14.368], [0.01, 4.175, -14.437], [4.167, 4.175, -14.437], [2.089, 6.26, -14.388], [2.089, 2.09, -14.389], [6.263, 4.176, -12.53], [0.926, 8.35, -12.343], [4.302, 6.341, -12.294], [8.224, 2.01, -12.294], [4.302, 2.01, -12.294], [8.224, 6.341, -12.294], [3.25, 8.35, -12.343], [0.349, 4.176, -12.216], [3.828, 4.176, -12.216], [6.263, 8.35, -11.954], [6.263, 5.937, -10.304], [6.263, 2.414, -10.305], [2.088, 2.164, -10.466], [2.088, 6.186, -10.466], [6.263, 8.35, -9.052], [2.088, 4.175, -8.842], [2.088, 8.349, -8.971], [6.262, 4.175, -8.545], [4.082, 4.175, -7.262], [4.179, 8.349, -7.514], [0.093, 4.175, -7.262], [-0.002, 8.349, -7.513], [4.169, 6.321, -5.903], [4.169, 2.029, -5.903], [0.006, 6.321, -5.903], [0.006, 2.029, -5.903], [6.262, 2.087, -4.428], [6.262, 6.262, -4.428], [2.087, 2.087, -4.428], [2.087, 6.262, -4.428], [6.262, 4.174, -2.952], [6.262, 0.0, -2.952], [2.087, 4.174, -2.952], [2.087, 0.0, -2.952], [0.0, 8.349, -1.476], [0.0, 4.174, -1.476], [4.174, 8.349, -1.476], [4.174, 4.174, -1.476], [0.0, 2.087, 0.0], [0.0, 6.262, 0.0], [4.174, 2.087, 0.0], [4.174, 6.262, 0.0], [2.087, 6.262, 1.476], [2.087, 2.087, 1.476], [6.262, 6.262, 1.476], [6.262, 2.087, 1.476], [2.087, 0.0, 2.952], [2.087, 4.174, 2.952], [6.262, 0.0, 2.952], [6.262, 4.174, 2.952], [4.174, 4.174, 4.428], [4.174, 8.349, 4.428], [0.0, 4.174, 4.428], [0.0, 0.0, 4.428], [4.174, 6.262, 5.917], [4.174, 2.088, 5.918], [-0.0, 6.262, 5.918], [-0.0, 2.088, 5.917], [6.261, 2.09, 7.398], [6.261, 6.264, 7.398], [2.086, 2.09, 7.398], [2.087, 6.265, 7.398], [2.086, 4.178, 8.888], [6.261, 4.178, 8.888], [6.261, 8.352, 8.888], [2.086, 8.352, 8.888], [-0.001, 8.354, 10.357], [-0.001, 4.18, 10.357], [4.173, 4.179, 10.356], [4.173, 8.355, 10.356], [8.347, 6.267, 11.986], [4.172, 6.267, 11.984], [8.347, 2.093, 11.983], [4.172, 2.093, 11.987], [2.081, 6.268, 13.48], [6.263, 6.268, 13.48], [2.087, 2.093, 13.481], [6.257, 2.093, 13.481], [-0.002, 4.178, 13.656], [4.172, 8.354, 13.654], [-0.002, 8.357, 13.656], [4.172, 4.182, 13.654], [8.347, 2.093, 15.387], [4.172, 6.268, 15.383], [8.347, 6.268, 15.384], [4.172, 2.093, 15.383], [6.257, 8.355, 15.38], [6.258, 4.18, 15.38], [2.087, 8.355, 15.38], [2.087, 4.18, 15.38], [4.172, 4.18, 17.318], [4.172, 8.356, 17.318], [8.346, 4.184, 17.319], [8.346, 8.352, 17.319], [6.26, 6.268, 17.294], [6.259, 2.093, 17.298], [2.084, 6.268, 17.294], [2.085, 2.093, 17.298], [4.172, 6.268, 19.182], [4.172, 2.094, 19.178], [8.346, 6.268, 19.181], [8.346, 2.094, 19.182], [6.256, 4.182, 19.182], [6.256, 0.005, 19.182], [2.088, 4.182, 19.182], [2.087, 0.005, 19.182], [4.172, 4.183, 21.059], [4.172, 8.353, 21.059], [8.346, 4.174, 21.051], [8.346, 8.362, 21.051], [6.257, 6.268, 21.062], [6.243, 2.094, 21.064], [2.087, 6.268, 21.062], [2.101, 2.094, 21.064], [4.172, 6.268, 23.034], [4.172, 2.094, 23.024], [8.346, 6.268, 22.941], [8.346, 2.094, 22.922], [6.226, 4.165, 22.983], [6.226, 0.022, 22.983], [2.118, 4.165, 22.983], [2.118, 0.022, 22.983]]}}], "notes_on_the_results": {"notes": ["in cells 1, 2, 3 and 4 the two interfaces together are rich in the semiconductor's anions, as the search could choose among a face's endings and add atoms; a real contact with fewer to draw on could have another barrier", "at electron barriers under 0.09 eV the Fermi level is inside r²SCAN's own conduction band, whose electrons may hold the barrier up", "in 1 of its 4 cells the two crystals have mixed, so the interface isn't abrupt: the barrier there is that of the mixed layer found, and not of the contact's own crystal and face, and the interface energy includes the heat of that reaction, as far as this thin cell and short search let it go", "the search could add or remove atoms at the chemical potentials given, as if from a reservoir, and the interface energy includes what that gained; had the two crystals been their only source, with pure elements left over, the same cells would give 0.65 J/m², or less if those elements reacted in turn"]}, "run_times": ["structure search with the learned potential PET-MAD, 7 runs (123 to 193 atoms): 490 to 887 s each on 16 vCPUs (AMD EPYC, Intel Xeon).", "r²SCAN relaxation in our DFT code, 4 runs (126 to 193 atoms): 169 to 535 s each on 16 vCPUs (AMD EPYC).", "r²SCAN single point in our DFT code (126 atoms): 246 s on 16 vCPUs (AMD EPYC).", "r²SCAN single point in our DFT code, 2 runs (130 to 157 atoms): 272 to 327 s each on 16 vCPUs (AMD EPYC).", "r²SCAN single point in our DFT code (193 atoms): 133 s on 60 vCPUs (AMD EPYC)."]}